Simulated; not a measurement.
{"formula": "InS", "space_group": "I4/mmm", "property": "lattice thermal conductivity", "of": {"temperature_K": 300}, "method": {"name": "harmonic phonons by finite displacements in r²SCAN", "program": "Our DFT code for the forces and phonopy 4.13 for the interpolation, with our own scripts for the force constants and sums", "known_error": "In our tests of r²SCAN, 11 of 136 crystals with a measured structure had an imaginary mode, and in 7 crystals whose lowest mode was at 20i to 73i cm⁻¹, VASP's lay within 9 cm⁻¹ of it."}, "notes": ["Wavevectors q are in the reciprocal axes of the conventional cell."], "caution": "Some of these results are doubtful; see the notes after them.", "values": {"conductivity_W_per_m_K": null}, "structure": {"cell": {"a": 3.981, "c": 11.272}, "sites": [["In", "4e", 0, 0, 0.124], ["S", "4e", 0, 0, 0.3481]], "relaxed_in": "r²SCAN", "starting_structure": "a calculated one from the Materials Cloud three-dimensional crystals database, as copied in the data set Massive Atomic Diversity"}, "ground_state": {"method": "r²SCAN", "program": "our DFT code", "energy_above_hull_meV_per_atom": 44, "magnetic_order": "none"}, "notes_on_the_results": {"notes": ["No conductivity was calculated, since the Boltzmann equation needs every phonon to be real.", "There are imaginary modes at 6 of the 13 wavevectors that were calculated. The lowest calculated mode is 49i cm⁻¹ at the zone-boundary point q = (0, 0, 1). It has 94% of its kinetic energy on In, and moves the atoms mostly perpendicular to c. In moves furthest. So the crystal would distort at 0 K, unless zero-point motion prevents it. Heat can make such a structure stable, which harmonic phonons can't show.", "The remaining notes are on the crystal's structure and ground state.", "The crystal lies 44 meV per atom above another structure of this formula, one built by analogy with a form of InSe, in space group P6_3/mmc.", "Another structure of this formula, a measured one (COD 1540925) in space group Pnnm, lies 39 meV per atom below the crystal.", "In r²SCAN, a gap as narrow as this crystal's is often half the real one, or less."]}, "run_times": {"this_property": ["Our DFT code, r²SCAN single point, 5 runs (4 atoms, 576 k-points): 7 to 20 s each on 4 vCPUs (AMD EPYC), summing to 84 s.", "Our DFT code, r²SCAN single point, 37 runs: from 9 s (8 atoms, 288 k-points) to 25 s (16 atoms, 144 k-points) on 16 vCPUs, summing to 11 min.", "Our DFT code, r²SCAN DFPT permittivity and Born charges with their ground state (4 atoms, 243 k-points, 1,125-point k-mesh for the density and further k-points of its own for the field's response): 40 s on 4 vCPUs (AMD EPYC 7R32).", "phonopy, phonon spectrum and thermal properties from given force constants (4 atoms): 2 s on 4 vCPUs (AMD EPYC).", "phonopy, phonon density of states from given force constants (4 atoms): 2 s on 4 vCPUs (AMD EPYC).", "Together these used 3.2 vCPU-hours."]}}